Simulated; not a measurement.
{"formula": "BaMg2PtGe", "space_group": "I4mm", "property": "electric field gradients and quadrupole couplings", "method": {"name": "r²SCAN", "program": "dft", "known_error": "These runs use's own PAW data, which differ from the ground state's."}, "notes": ["The gradients are for atoms at rest. Vzz is the tensor's principal value of largest size. A coupling is the size of eQVzz/h, for the isotope's tabulated quadrupole moment Q (Stone, IAEA, INDC(NDS)-0833, 2021).", "Spin–orbit coupling is left out, which can move the gradients at and beside Pt. In our tests it moved some heavy elements' by next to nothing, and Bi's in Bi₂Se₃ by over half.", "We haven't compared a gradient at Pt with measurement, so the known error doesn't cover it."], "caution": "Some of these results are doubtful; see the notes after them.", "structure": {"cell": {"a": 4.558, "c": 11.428}, "sites": [["Ba", "2a", 0, 0, 0], ["Mg", "4b", 0, 0.5, 0.2472], ["Pt", "2a", 0, 0, 0.3833], ["Ge", "2a", 0, 0, 0.6079]], "relaxed_in": "r²SCAN", "starting_structure": "a calculated one from the Open Quantum Materials Database"}, "values": {"sites": {"Ba": {"Vzz_1e21_V_per_m2": 10.7, "asymmetry": 0.0, "isotope": "137Ba", "quadrupole_coupling_size_MHz": 61.0, "highest_NQR_line_MHz": 30.5}, "Mg": {"Vzz_1e21_V_per_m2": 0.87, "asymmetry": 0.45, "isotope": "25Mg", "quadrupole_coupling_size_MHz": 4.2, "highest_NQR_line_MHz": 1.21}, "Pt": {"Vzz_1e21_V_per_m2": -26.0, "asymmetry": 0.0, "Vzz_axis": "along c (towards a neighbouring Ge)"}, "Ge": {"Vzz_1e21_V_per_m2": 6.33, "asymmetry": 0.0, "isotope": "73Ge", "quadrupole_coupling_size_MHz": 30.0, "highest_NQR_line_MHz": 5.0}}}, "ground_state": {"method": "r²SCAN", "program": "dft", "energy_above_hull_meV_per_atom": 74, "magnetic_order": "none"}, "notes_on_the_results": {"notes": ["By Löwdin's projections in the DFT code, Pt's d orbitals hold 9.36 electrons, and dxy + dx²−y² − (dxz + dyz)/2 − dz² is +0.08, with z along the axis of Vzz. These counts move charge from anions to cations, so they compare only between sites with like neighbours, and to about 0.03 electron. A positive imbalance makes Vzz more positive, but uneven p orbitals, which aren't counted, often outweigh it.", "The gradient at Pt is what is left of large parts that cancel.", "At Ba, Mg and Ge, a coarser mesh of k-points may change the gradient by up to a quarter, or by 0.04 × 10²¹ V/m² where it is small."]}, "run_times": {"this_property": ["r²SCAN single point with electric field gradients (5 atoms, 3,888 k-points): 84 s on 4 vCPUs (Intel Xeon).", "r²SCAN single point with electric field gradients on a coarser k-mesh as a check (5 atoms, 1,600 k-points): 17 s on 4 vCPUs (Intel Xeon).", "r²SCAN single point (5 atoms, 864 k-points): 21 s on 4 vCPUs (AMD EPYC).", "Together these used 8.1 vCPU-minutes."]}}